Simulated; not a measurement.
{"formula": "La2MnAl3", "space_group": "R-3m", "property": "Bader charges", "method": {"name": "r²SCAN, with Bader's analysis of the density", "program": "our DFT code", "known_error": "In our tests on over 100 crystals, our DFT code's and VASP's mean charges of an element differed by 0.01 e in the median, and by about 0.3 e at most, in perchlorates, where our DFT code's match a calculation with all the electrons."}, "notes": ["A Bader charge is not an oxidation state: in a salt it's usually smaller, and in an alloy it also counts how the atoms share the space.", "Our own script averages the atoms' charges, and gives any maximum of the density on a bond between two like atoms of a non-metal or metalloid to those atoms.", "Electrons between the atoms, as in an electride, count as an atom's unless the density has a maximum there.", "The remaining notes are on the crystal's structure and ground state.", "r²SCAN can give a metal moments that are too large, or that the real one lacks, and can choose the wrong order."], "structure": {"cell": {"a": 5.817, "c": 13.727}, "sites": [["La", "6c", 0, 0, 0.3782], ["Mn", "3a", 0, 0, 0], ["Al", "9d", 0.5, 0, 0.5]], "relaxed_in": "r²SCAN", "starting_structure": "a calculated one from the Alexandria database"}, "values": {"mean_charges_e": {"La": 1.08, "Mn": -0.35, "Al": -0.6}, "mean_basin_volumes_Å3": {"La": 23.7, "Mn": 20.2, "Al": 22.2}}, "ground_state": {"method": "r²SCAN", "program": "our DFT code", "energy_above_hull_meV_per_atom": 0, "magnetic_order": "ferromagnetic"}, "run_times": {"this_property": ["Our DFT code, r²SCAN single point with Bader charges (6 atoms, 1,024 k-points, spin-polarised): 19 s on 16 vCPUs (AMD EPYC)."]}}